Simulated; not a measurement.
{"formula": "Pd5IrSe12", "space_group": "C2/m", "property": "Mössbauer parameters", "of": {"nucleus": "193Ir"}, "method": {"name": "r²SCAN+rVV10", "program": "dft", "known_error": "These runs use's own PAW data, which differ from the ground state's."}, "notes": ["Spin–orbit coupling is left out, which can move the gradients at and beside Ir. In our tests it moved some heavy elements' by next to nothing, and Bi's in Bi₂Se₃ by over half."], "structure": {"cell": {"a": 6.427, "b": 11.137, "c": 10.711, "beta": 101.55}, "sites": [["Pd", "2a", 0, 0, 0], ["Pd", "4g", 0, 0.3334, 0], ["Pd", "4h", 0, 0.1667, 0.5], ["Ir", "2d", 0, 0.5, 0.5], ["Se", "4i", 0.1289, 0, 0.3771], ["Se", "4i", 0.2924, 0, 0.875], ["Se", "8j", 0.1239, 0.335, 0.377], ["Se", "8j", 0.2086, 0.1663, 0.125]], "relaxed_in": "r²SCAN+rVV10", "starting_structure": "a calculated one from the Alexandria database"}, "values": {"sites": {"Ir": {"isomer_shift_mm_per_s": -0.58, "quadrupole_splitting_mm_per_s": 1.84, "Vzz_1e21_V_per_m2": 11.9, "asymmetry": 0.01, "Vzz_axis": "at 58° to its shortest bond (to Se)"}}}, "ground_state": {"method": "r²SCAN+rVV10", "program": "dft", "energy_above_hull_meV_per_atom": 23, "magnetic_order": "none"}, "notes_on_the_results": {"notes": ["The parameters are for atoms at rest. Velocities are for the γ ray of 73 keV. The splitting has the sign of eQVzz, for the ground level's tabulated quadrupole moment Q of +751 mb (Stone, IAEA, INDC(NDS)-0833, 2021).", "By Löwdin's projections in the DFT code, Ir's d orbitals hold 7.88 electrons, and dxy + dx²−y² − (dxz + dyz)/2 − dz² is 0.00, with z along the axis of Vzz. These counts move charge from anions to cations, so they compare only between sites with like neighbours, and to about 0.03 electron. A positive imbalance makes Vzz more positive, but uneven p orbitals, which aren't counted, often outweigh it.", "The isomer shift is against Ir metal, from the density at the nucleus by a straight line that is fitted to the measured shifts of 7 sites. So few sites make the known error itself unsure, and five of them are complex ions, which we calculated in salts of our own choice."]}, "run_times": {"this_property": ["r²SCAN+rVV10 single point with electric field gradients (18 atoms, 540 k-points): 56 s on 16 vCPUs (Intel Xeon).", "r²SCAN+rVV10 single point with electric field gradients on a coarser k-mesh as a check (18 atoms, 320 k-points): 64 s on 16 vCPUs (Intel Xeon).", "r²SCAN+rVV10 single point (18 atoms, 288 k-points): 2.3 min on 16 vCPUs (Intel Xeon).", "Together these used 69 vCPU-minutes."]}}